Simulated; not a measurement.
{"step": "CH3NH2* → CH3* + NH2*", "face": "D0₂₃-ZrAl₃(110)", "about": "Part of a network of reactions for the thermal atomic layer deposition of ZrAl3 on itself. The slab was cut from the crystal at rev-vdW-DF2's lattice (a = 4.007, c = 17.296 Å), and is 8.6 Å thick, with its lowest 57% of atoms held and Al outermost. In rev-vdW-DF2 it had the lowest surface energy of 26 endings of 5 low-index faces that aren't polar, each in its smallest cell, at chemical potentials midway between those of the film's equilibria with its two neighbouring solids. In rev-vdW-DF2's tests of this slab with Cl, CO and an adatom, a finer k-mesh than the energies' moved an energy of adsorption by up to 0.03 eV (1.9%), a wider cell (where the site was the same) by 0.01 eV (0.7%), and more held layers by 0.05 eV (3.6%), where the percentages are of those energies' mean size. The film is taken to be this form of the crystal, though it may grow in another, or be amorphous.", "method": "Plane-wave PAW DFT in our DFT code. rev-vdW-DF2 made the structures and vibrations, from starts that learned potentials proposed, and r²SCAN+rVV10, optB88-vdW and RPBE are single points on those structures. optB88-vdW is close kin to rev-vdW-DF2, so their agreement shows little, and RPBE has no dispersion, so it binds large fragments too weakly. A star marks what is adsorbed. Each fragment is alone in its cell on a clean face, where a film that grows is crowded and rough. Energies are electronic, with no zero-point energy unless they say so. The slab is Al66Zr18, with its lowest 48 atoms held, in a cell of 1.47 nm² by 25 Å, with a dipole correction. Its k-mesh is 2×2 shifted for structures and 3×3 shifted for energies, which are extrapolated from a Gaussian smearing of 0.2 eV. Each energy had a search for lower electronic states. rev-vdW-DF2's also tested for a magnet, and the other methods have spin only where it found one. Wavenumbers are with the slab held still, so by the reduced mass the stretch of a bond to one of its atoms is too low, by up to about half where that atom is much the lighter. Reactants and products are each at their lowest found, and apart, from runs that aren't among those timed here. Free molecules and solids were relaxed in rev-vdW-DF2 too, in cells and meshes of their own, and each method has one cutoff for them and the slab. Atoms count as bonded within 1.22 times the sum of their covalent radii plus 0.1 Å, and hollows of different stacking aren't told apart.", "search": "The learned potential PET-MAD began 18 scans and 40 guesses with the bonds half made, and refined the lowest, which it also tried at 24 other places. Another learned potential climbed from 32 copies of the lowest tops. DFT tried 4 of the lowest paths, and a lower one may exist. Moves between sites and conformers are taken to be faster than the step. One calculator jumped between all these structures, which is the likely cause of any warning on its trajectory's energy.", "known_errors": ["Against 15 barriers of small molecules on Ru, Rh, Ir and NiAl, derived from measurements (three are those of functionals that match molecular beams, one of them RPBE), the mean absolute error was 0.41 eV (46% of the mean size) in rev-vdW-DF2, 0.50 (55%) in r²SCAN+rVV10, 0.35 (39%) in optB88-vdW and 0.16 (18%) in RPBE. On average rev-vdW-DF2 put the 7 from the gas 0.56 eV (77%) too low, the 5 splittings on the surface 0.29 eV (31%) too low and the 3 recombinations 0.28 eV (22%) too high. In rev-vdW-DF2, 29 differences between them of over 0.2 eV (0.87 on average) were 58% off, and 86% had the right sign. So rev-vdW-DF2 missed our pass mark (0.2 eV and 25%, with differences under 50% off and 85% right in sign). RPBE met it. Trends between faces are barely tested. No measured case had a halogen, a precursor or a large ligand, or was on Mo or a silicide.", "A random 162 steps were searched again on PET-MAD alone, about three times as hard and from another seed. In rev-vdW-DF2 its top was over 0.1 eV lower (about 14% of a typical barrier) in 24, and that much higher in 11. Only 10 of the lower ones were converged saddles that lead to the products, and those were at most 0.5 eV lower.", "As a test of the program alone, VASP made r²SCAN+rVV10 single points on the same structures for 1099 steps of smaller fragments without spin. Its barriers differed from our DFT code's by a mean 0.004 eV (0.6% of their mean size), and by at most 0.03."], "outcome": "The top is a saddle that was converged on DFT's forces, with a negative curvature along its mode. DFT relaxations from its two sides gave the structures before and after it. Those could stop at 0.05 eV/Å, so either may be a shelf and no true minimum.", "top_above_the_reactants_eV": {"rev-vdW-DF2": 1.73, "r²SCAN+rVV10": 1.72, "optB88-vdW": 1.67, "RPBE": 1.67, "range": "0.06 eV, 4% of their mean size (0.06 eV without RPBE)"}, "top_above_the_free_molecule_eV": {"rev-vdW-DF2": 0.59, "r²SCAN+rVV10": 0.46, "optB88-vdW": 0.52, "RPBE": 0.99, "range": "0.53 eV, 83% of their mean size (0.13 eV without RPBE)", "signs": "agree"}, "reaction_energy_eV": {"rev-vdW-DF2": -1.15, "r²SCAN+rVV10": -1.21, "optB88-vdW": -1.21, "RPBE": -1.1, "range": "0.11 eV, 9% of their mean size (0.06 eV without RPBE)", "signs": "agree"}, "rates": {"about": "By transition-state theory, at kT/h over the highest in free energy of the top and the two sides, with no tunnelling, diffusion or count of equivalent paths. Where two fragments meet, a constant is per site, and is to be multiplied by both coverages. The adsorbate's atoms vibrate harmonically on a rigid slab, with imaginary modes and those under 50 cm⁻¹ raised to that, which understates the entropy of what is loosely bound.", "°C": [200, 300, 400], "forward": {"rev-vdW-DF2_zero_point_change_to_the_top_eV": -0.2, "rev-vdW-DF2_prefactor_over_the_top_at_300_°C_per_s": "3.6e+13", "log10_rate_constant_per_s": {"rev-vdW-DF2": [-2.9, 0.1, 2.2], "r²SCAN+rVV10": [-2.8, 0.2, 2.3], "optB88-vdW": [-2.3, 0.6, 2.7], "RPBE": [-2.2, 0.7, 2.7], "range": [0.7, 0.6, 0.5], "range_without_RPBE": [0.6, 0.5, 0.5]}}, "backward": {"rev-vdW-DF2_zero_point_change_to_the_top_eV": -0.05, "rev-vdW-DF2_prefactor_over_the_top_at_300_°C_per_s": "2.7e+13", "log10_rate_constant_per_s": {"rev-vdW-DF2": [-16.8, -11.4, -7.7], "r²SCAN+rVV10": [-17.4, -11.9, -8.1], "optB88-vdW": [-16.9, -11.5, -7.7], "RPBE": [-15.6, -10.5, -6.9], "range": [1.8, 1.4, 1.2], "range_without_RPBE": [0.6, 0.5, 0.4]}}, "from_the_gas": {"about": "Of an ideal gas that is trapped at every collision, and then either leaves or takes this step, on 15 sites a nm².", "collisions_per_site_and_s_at_10_Pa": [14000.0, 13000.0, 12000.0], "log10_chance_per_collision": {"rev-vdW-DF2": [-8.3, -7.1, -6.3], "r²SCAN+rVV10": [-6.9, -6.0, -5.4], "optB88-vdW": [-7.5, -6.5, -5.8], "RPBE": [-12.5, -10.7, -9.3], "range": [5.6, 4.7, 3.9], "range_without_RPBE": [1.4, 1.1, 0.9]}}}, "in_rev-vdW-DF2": {"apart": {"CH3NH2*": "N to 1 Al", "CH3*": "C to 1 Al", "NH2*": "N to 2 Al"}, "along_the_path": {"before": {"eV_against_the_top_on_the_structures_mesh": -1.7, "parting_C1–N5_Å": 1.49, "bonded": "N to 1 Al"}, "top": {"eV_against_the_top_on_the_structures_mesh": 0.0, "parting_C1–N5_Å": 2.25, "bonded": "N to 1 Al"}, "after": {"eV_against_the_top_on_the_structures_mesh": -2.83, "parting_C1–N5_Å": 4.72, "bonded": "C to 1 Al; N to 2 Al"}}, "at_the_top": {"bonds_to_the_slab_Å": {"N5–Al(s)": [1.92]}, "own_bonds_Å": {"C1–H2": 1.09, "C1–H3": 1.09, "C1–H4": 1.09, "N5–H6": 1.02, "N5–H7": 1.02}, "bader_charge_e": -0.6, "bader_charges_e": {"C1": -0.07, "H2": 0.03, "H3": 0.03, "H4": 0.03, "N5": -1.37, "H6": 0.38, "H7": 0.38}, "work_function_eV": {"clean": 4.21, "with_it": 3.85}, "moment_of_the_cell_μB": 0.75, "largest_move_of_a_slab_atom_Å": 0.11, "wavenumbers_cm-1": "584i 48 83 114 127 157 417 524 553 601 665 727 835 1367 1372 1483 3004 3166 3170 3385 3492", "structure_Å": "C1 0.00 0.00 3.28; H2 -0.42 -0.43 4.19; H3 1.01 -0.31 3.00; H4 -0.31 1.01 3.01; N5 -1.13 -1.12 1.69; H6 -1.99 -0.80 2.14; H7 -0.80 -1.98 2.13; Al(s) -0.41 -0.38 0.07"}}, "notes": ["No barrier was sought between the gas and its adsorbed state."], "run_times": ["a search for a fragment's poses with the learned potential PET-MAD (91 atoms): 145 s on 16 vCPUs (AMD EPYC).", "a search for a step's saddles with the learned potential PET-MAD (91 atoms): 1,426 s on 16 vCPUs (Intel Xeon).", "rev-vdW-DF2 search for a saddle and its ends in our DFT code, with the learned potential PET-MAD choosing the steps, 3 runs (91 atoms): 639 to 1,962 s each on 16 vCPUs (AMD EPYC, Intel Xeon).", "rev-vdW-DF2 relaxation of a slab in our DFT code (84 atoms): 34 s on 16 vCPUs (Intel Xeon).", "rev-vdW-DF2 single point on a slab in our DFT code, with a search for lower electronic states, 4 runs (84 to 91 atoms): 63 to 494 s each on 16 vCPUs (AMD EPYC, Intel Xeon).", "r²SCAN+rVV10 single point on a slab in our DFT code, with a search for lower electronic states, 3 runs (84 to 91 atoms): 99 to 317 s each on 16 vCPUs (AMD EPYC).", "optB88-vdW single point on a slab in our DFT code, with a search for lower electronic states, 3 runs (84 to 91 atoms): 56 to 711 s each on 16 vCPUs (AMD EPYC, Intel Xeon).", "RPBE single point on a slab in our DFT code, with a search for lower electronic states, 3 runs (84 to 91 atoms): 31 to 139 s each on 16 vCPUs (AMD EPYC).", "searches for saddles and their ends with a learned potential, and not DFT (91 atoms): 25 s on one shared H100.", "rev-vdW-DF2 force constants of an adsorbate by finite differences in our DFT code, 4 runs (91 atoms): 187 to 1,063 s each on 16 vCPUs (AMD EPYC, Intel Xeon)."]}